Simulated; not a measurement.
{"material": "amorphous Hf₅₃Al₁₉Nb₁₇Zr₁₁ oxide", "nominal_atomic_percent": {"Al": 6.35, "Hf": 17.73, "Nb": 5.69, "O": 66.56, "Zr": 3.68}, "how_its_cells_were_made": "The learned potential PET-MAD-S 1.6 cooled 6 melts of about 100 atoms (starting temperature 4100 to 4400 K) at 89 to 97 K/ps, with its pressure corrected to DFT's, to 45% of their starting temperature, and then to 300 K in a few ps. VASP, in r²SCAN+rVV10 without spin, then relaxed each glass's atoms and volume at 0 K. Springs kept the hot anions from pairing. So fast a quench leaves more disorder than a real glass has, and the composition may really crystallise or unmix.", "cell": "Number 6 of 6. One cell's values scatter about the glass's.", "atoms_in_the_cell": {"Al": 6, "Hf": 18, "Nb": 6, "O": 66, "Zr": 3}, "structure": {"method": "A learned potential's quench, last relaxed in r²SCAN+rVV10 by our DFT code.", "cubic_cell_side_angstrom": 10.578, "positions_angstrom": {"Al": [[4.57, 9.11, 0.78], [2.51, 3.37, 1.18], [10.25, 10.43, 0.09], [1.53, 9.35, 1.65], [1.16, 4.37, 3.76], [3.22, 6.29, 1.97]], "Hf": [[8.76, 4.99, 4.52], [3.97, 6.29, 5.23], [0.11, 3.0, 9.6], [3.73, 9.24, 7.8], [6.02, 9.84, 5.69], [8.93, 5.41, 8.39], [5.42, 3.22, 5.7], [8.03, 8.14, 0.07], [2.89, 5.95, 8.84], [1.17, 4.14, 6.64], [6.3, 6.7, 7.45], [0.87, 7.19, 3.98], [0.31, 6.17, 0.91], [2.05, 9.76, 5.25], [0.61, 1.49, 3.38], [10.56, 0.71, 7.23], [5.89, 4.94, 10.23], [9.2, 7.87, 6.28]], "Nb": [[8.16, 1.71, 4.8], [5.48, 3.49, 2.63], [6.26, 6.76, 2.48], [4.25, 0.59, 2.81], [3.16, 2.67, 8.69], [5.82, 0.19, 9.59]], "O": [[4.05, 4.14, 9.57], [7.26, 1.26, 9.88], [6.26, 9.07, 10.44], [7.26, 8.32, 2.28], [4.0, 2.62, 1.73], [0.52, 0.55, 5.25], [9.6, 7.59, 1.34], [6.39, 1.31, 5.76], [3.94, 2.9, 7.02], [2.7, 5.5, 6.72], [9.21, 7.41, 4.24], [0.49, 9.14, 3.23], [9.74, 9.51, 7.33], [4.82, 4.49, 4.19], [2.54, 5.64, 3.65], [1.34, 6.81, 9.86], [4.77, 2.12, 3.99], [0.01, 5.45, 2.83], [9.2, 0.92, 3.2], [0.64, 0.44, 1.6], [1.69, 4.32, 8.7], [9.59, 3.14, 4.15], [5.45, 7.12, 4.1], [9.95, 3.78, 7.73], [1.45, 2.18, 7.72], [4.52, 7.52, 1.54], [3.89, 10.22, 6.02], [0.25, 5.38, 5.23], [6.98, 6.35, 0.59], [2.34, 5.11, 0.93], [1.76, 7.44, 1.95], [3.99, 9.51, 9.74], [2.53, 7.71, 7.97], [7.03, 4.71, 8.65], [2.76, 7.94, 4.61], [4.75, 7.82, 6.63], [5.79, 10.12, 7.82], [5.35, 0.32, 1.2], [8.97, 1.58, 6.42], [1.9, 2.47, 10.39], [7.2, 8.29, 6.37], [1.36, 3.14, 2.47], [4.33, 1.4, 9.31], [4.86, 5.2, 1.76], [4.92, 6.48, 9.06], [10.24, 1.02, 9.28], [9.88, 4.96, 10.15], [9.52, 2.61, 0.67], [5.22, 10.0, 3.79], [1.16, 9.37, 10.47], [8.66, 10.23, 1.1], [7.82, 7.17, 8.81], [7.41, 3.58, 5.29], [5.41, 5.23, 6.42], [6.49, 3.38, 0.85], [7.87, 10.13, 4.64], [2.49, 0.56, 3.7], [8.26, 5.89, 6.38], [1.58, 3.15, 5.0], [10.25, 6.85, 7.78], [1.76, 10.01, 7.46], [0.58, 8.28, 5.67], [7.03, 2.29, 3.01], [3.23, 9.78, 1.78], [7.3, 5.26, 3.11], [9.49, 9.03, 9.69]], "Zr": [[8.95, 9.31, 3.04], [7.94, 1.73, 1.23], [0.67, 8.46, 8.66]]}}, "density": {"method": "The volume that VASP's r²SCAN+rVV10 gave after the learned potential's quench.", "known_error": "It was 4% from the measured density (root mean square) in 45 oxide glasses and dense films.", "g_per_cm3": 7.38}, "thermal_conductivity": {"method": "Calculated by the harmonic theory of Allen and Feldman, in r²SCAN+rVV10 without spin, by our plane-wave PAW DFT code. That relaxed the cell's atoms again at its volume, to 0.003 eV/Å, and found its force constants by perturbation theory, at 500 eV and Γ. They were interpolated to 4×4×4 wavevectors, with the long-ranged forces of the Born charges. A mode's diffusivity sums its couplings to the others by the heat flux, and we gave that sum's delta function a Gaussian's standard deviation of 1.2 meV, which is four spacings of the lower half of the modes. The modes have Bose–Einstein statistics, and the structure is frozen at every temperature. Anharmonicity, the long free paths of sound waves, any electrons' heat and a film's interfaces are left out.", "known_error": "It usually reads low, and it failed its check on films. For about 55 bulk oxide glasses at room temperature, it gave a median 0.8 of the measured value, and 0.65 to 1.1 for eight in ten. About a quarter of those were measured as diffusivities, which we multiplied by our own heat capacities. For 19 oxide and nitride films the median was 0.8 too, but that range was 0.5 to 1.6, and it predicted the changes between one laboratory's films no better than assuming none. In–Zn and In–Ga–Zn oxides read 0.45 to 0.75, and no oxide of Hf or Zr could be checked. Other temperatures are nearly unchecked, and the cold values can be much lower still, as Si₃N₄'s was at 100 K.", "at_300_k_w_per_m_k": 0.868, "along_x_y_and_z_at_300_k_w_per_m_k": [0.873, 0.871, 0.86], "by_temperature_w_per_m_k": {"100 K": 0.386, "150 K": 0.558, "200 K": 0.693, "250 K": 0.794, "300 K": 0.868, "400 K": 0.963, "500 K": 1.02, "600 K": 1.05}}, "dielectric_response": {"method": "Perturbation theory in r²SCAN+rVV10 by our DFT code, on a shifted 2×2×2 mesh, with the ions' part from the harmonic modes at Γ. One soft mode can dominate that part in a cell.", "known_error": "These weren't themselves checked against measurements. In 356 oxide cells both constants were a median 2% above those of a method in VASP, whose static constant erred by about 25% against measured oxides. That one was 1.6 to 1.8 times too high for five of nine films with much La or Zr, and only 0.4 to 0.6 of the four highest measured constants, those of Nb₂O₅, SrTa₂O₆, LaLuO₃ and a bismuth borate.", "electronic_dielectric_constant": 4.44, "static_dielectric_constant": 18.4, "mean_born_charges_e": {"Al": 3.08, "Hf": 5.09, "Nb": 5.92, "O": -2.44, "Zr": 5.16}}, "run_times": ["r²SCAN+rVV10 relaxation, perturbation theory with a field and Allen–Feldman sums in our DFT code (99 atoms): 642 s on 16 vCPUs (AMD EPYC)."]}